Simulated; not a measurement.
{"formula": "CsNpSe3", "space_group": "Pm-3m", "property": "magnetic ground state among collinear orders", "method": {"name": "r²SCAN+rVV10", "program": "dft", "known_error": "On compounds of Ce, Yb and the actinides in our tests, it told rightly whether a magnet has a net moment or is an antiferromagnet in 29 of 41, and gave moments to 30 of 43 that have no magnetic order."}, "notes": ["The moments are spins alone, and a site's is that within a sphere whose radius is about 0.4 of its atom's shortest bond.", "The values with spin–orbit coupling rest on a further run, with no atom moved and the spins started along c. All the others leave it out. A small change in an actinide's spin doesn't show that the coupling matters little.", "The polarisation is averaged over about 0.1 eV.", "A partly filled 5f shell has several states in r²SCAN, and a calculation can end in one that is up to 0.1 eV per atom above the lowest, with another gap and another ranking of the magnetic orders.", "The moments on neptunium are the spins alone, without the orbital moment, which opposes the spin and is usually as large or larger. The real moments on neptunium, and their order, may be quite different, or they may vanish.", "The fillings of the 5f orbitals in these states weren't compared, so some of the difference between them may not be a coupling of the spins.", "r²SCAN+rVV10 can give a metal moments that are too large, or that the real one lacks, and can choose the wrong order."], "caution": "Some of these results are doubtful; see the notes after them.", "structure": {"cell": {"a": 5.477}, "sites": [["Cs", "1a", 0, 0, 0], ["Np", "1b", 0.5, 0.5, 0.5], ["Se", "3c", 0, 0.5, 0.5]], "relaxed_in": "r²SCAN+rVV10", "starting_structure": "a calculated one from the Alexandria database"}, "values": {"magnetic_order": "ferromagnetic", "kind_of_order_is_decided_in_this_method": true, "net_moment_μB_per_formula_unit": 2.0, "magnetisation_T": 0.14, "site_moments_μB": {"Np": 2.81, "Se": -0.27}, "spin_polarisation_at_fermi_level_percent": 100, "whole_band_gap_of_the_insulating_spin_eV": 1.7, "with_spin_orbit": {"sizes_of_spin_moments_μB": {"Np": 2.61, "Se": 0.25}, "net_spin_moment_μB_per_formula_unit": 1.89}, "without_it_on_the_same_k_points": {"sizes_of_spin_moments_μB": {"Np": 2.81, "Se": 0.27}, "net_spin_moment_μB_per_formula_unit": 2.0}, "list_of_orders": [{"order": "parallel spins", "energy_meV_per_magnetic_atom": 0}, {"order": "spins opposed in 1/6 of the Np–Np pairs at 5.47 Å", "energy_meV_per_magnetic_atom": 214}, {"order": "spins opposed in 1/3 of the Np–Np pairs at 5.47 Å", "energy_meV_per_magnetic_atom": 228}, {"order": "spins opposed in 2/3 of the Np–Np pairs at 5.47 Å", "energy_meV_per_magnetic_atom": 331}, {"order": "spins opposed in all of the Np–Np pairs at 5.47 Å", "energy_meV_per_magnetic_atom": 642}]}, "ground_state": {"method": "r²SCAN+rVV10", "program": "dft", "energy_above_hull_meV_per_atom": 81}, "notes_on_the_results": {"notes": ["Spin–orbit coupling's changes are from two runs, with it and without it. The run without it is a repeat from larger moments, since a first one ended in another state. The run with it is a repeat by direct minimisation, since a first one ended in another state. The run without it has the ground state's energy to within 3 meV per atom, and no repeat with it ended clearly lower, though a few starts can't rule out a lower state.", "By their coarse meshes of k-points, the list's energies can be several meV off.", "The pairs that Se bridges at over 140° are Np–Se–Np at 5.48 Å (180°).", "This is the lowest state found from ten collinear starts. The list's distances and energies, per Np, are from rougher runs with fewer k-points, on the structure relaxed from parallel spins. An order that turns over less often, as with two layers up and two down, or unevenly, as with one spin in four, lies closer to parallel spins, at +214 meV per Np in the rougher runs, but isn't counted as the best other state. The list leaves out the state without moments, which lies at +1579.", "It is a half-metal, with its gap in the minority spin. r²SCAN puts the filled 5f levels of neptunium too high and the empty ones too low, which can close a gap, and then makes its magnetic order and spin polarisation unreliable."]}}